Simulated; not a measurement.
{"formula": "MgZn3S4", "space_group": "I-42m", "property": "point defect", "of": {"defect": "Zn on S's site"}, "method": {"name": "DD-RSH-CAM supercell at one k-point, with the atoms held where r²SCAN left them after a search in PBEsol, and corrected for its size", "program": "VASP 6.6.1, with our DFT code for the band gap and the permittivities, and pydefect 0.10.1 for the correction"}, "notes": ["Charges from +2 to −4 were calculated, in a supercell of 48 atoms whose images lie 10.2 Å apart. There, at one mean-value k-point, away from Γ, VASP relaxed 21 defect structures with PBEsol, and then, with r²SCAN, the best at each charge that the defect held. A relaxation stops, often at its first step in the second functional, once it is predicted to gain under 4 meV more in the first or 8 meV in the second, and that gain is counted. One that runs out of steps may have up to 50 meV left. The size correction (after Kumagai and Oba) uses a static permittivity of 7.9 to 8.0 by axis.", "Only the nearest neighbours are listed, so longer bonds may be left out.", "The remaining notes are on the crystal's structure and ground state.", "The gap in r²SCAN is typically 20 to 30% too narrow, by our tests."], "caution": "Some of these results are doubtful; see the notes after them.", "structure": {"cell": {"a": 5.459, "c": 10.907}, "sites": [["Mg", "2a", 0, 0, 0], ["Zn", "2b", 0, 0, 0.5], ["Zn", "4d", 0, 0.5, 0.25], ["S", "8i", 0.2423, 0.2423, 0.3718]], "relaxed_in": "r²SCAN", "starting_structure": "a calculated one from the Alexandria database"}, "values": {"host_band_gap_eV": 4.41, "stable_charges": null, "transition_levels": [{"charges": "+2/+1", "above_valence_band_eV": 2.62, "below_conduction_band_eV": 1.79}, {"charges": "+1/0", "above_valence_band_eV": 2.75, "below_conduction_band_eV": 1.66}, {"charges": "0/-1", "above_valence_band_eV": 3.78, "below_conduction_band_eV": 0.63}]}, "ground_state": {"method": "r²SCAN", "program": "our DFT code", "energy_above_hull_meV_per_atom": 17, "magnetic_order": "none"}, "notes_on_the_results": {"notes": ["VASP then ran DD-RSH-CAM on five of the defect's structures and on the perfect cell, with the atoms held. Those are the states that were stable in r²SCAN or might become so, and the hybrid hasn't tested any other charge. The valence-band top is the perfect cell's highest level, moved by r²SCAN's step from its k-point to the true top, and the gap of 4.4 eV is DD-RSH-CAM's by our DFT code. DD-RSH-CAM's share of exact exchange falls from 100% at short range to 20% at long range, which is the inverse of the crystal's electronic permittivity, and is half way between at 0.4 Å.", "The study in r²SCAN has these doubts. A separate search, for the crystal's doping limits, found this defect lower, with a formation energy at the valence-band top of −1.05 eV at a charge of +4. So which charges are stable isn't settled, nor is any level or energy that this undercuts. The hybrid ran only on its structures, so a level beside a charge of +4 isn't settled here either.", "As the Fermi level rises through the gap, the defect's charge seems to go from +2 to +1, then 0, then −1. (+2/+1) lies 2.62 eV above the valence-band top and 1.79 eV below the conduction-band bottom. (+1/0) lies 2.75 eV above the valence-band top and 1.66 eV below the conduction-band bottom. (0/−1) lies 3.78 eV above the valence-band top and 0.63 eV below the conduction-band bottom.", "Counting from the valence-band top, the study from r²SCAN's energies, in HSE06's gap of 3.6 eV, has (+2/+1) at 1.89 eV; (+1/0) at 2.10 eV; (0/−1) at 3.07 eV. That puts (+2/+1) 1.73 eV, (+1/0) 1.51 eV and (0/−1) 0.55 eV below HSE06's conduction-band bottom.", "At a charge of −1, with one unpaired electron and 68% of the atoms' spin on three Zn, it has 3 Zn at 2.33 to 2.38 Å, 1 Mg at 2.67 Å and 1 S at 2.80 Å, where S had 3 Zn at 2.34 Å and 1 Mg at 2.43 Å, and lies 0.6 Å off the site, and one Zn atom has moved 0.9 Å off its site. At a charge of 0, it has 3 Zn at 2.33 to 2.50 Å, 1 S at 2.76 Å and 1 Mg at 2.80 Å, where S had 3 Zn at 2.34 Å and 1 Mg at 2.43 Å, and lies 0.6 Å off the site, and one Zn atom has moved 0.9 Å off its site. At a charge of +1, with one unpaired electron and 64% of the atoms' spin on three Zn, it has 3 Zn at 2.46 to 2.67 Å and 1 Mg at 2.88 Å, where S had 3 Zn at 2.34 Å and 1 Mg at 2.43 Å, and lies 0.6 Å off the site. At a charge of +2, it has 3 Zn at 2.67 Å and 3 S at 2.79 to 3.03 Å, where S had 3 Zn at 2.34 Å and 1 Mg at 2.43 Å (of which 1 Mg is now 3.52 Å away), and lies 1.1 Å off the site.", "The charge +1 is stable by only 0.06 eV, which is within this method's error, so it may not be stable at all."], "on_the_method": {"known_error": "This sort of defect wasn't checked systematically, but donors' levels deeper than 0.1 eV were 0.4 eV from measured ones on average, and anion vacancies' 0.2 eV."}}, "run_times": {"this_property": ["Our DFT code, r²SCAN DFPT permittivity and Born charges with their ground state (8 atoms, 5×5×5 k-mesh, further k-points of its own for the field's response): 6 s on 16 vCPUs (AMD EPYC).", "Our DFT code, RPA@r²SCAN dielectric matrix at one q-point with its ground state (8 atoms, 4 k-points, 678 empty bands, 150 eV screening cutoff): 18 s on 16 vCPUs (Intel Xeon).", "Our DFT code, DD-RSH-CAM single point (8 atoms, 75 k-points): 23 s on 16 vCPUs (AMD EPYC).", "Our DFT code, r²SCAN single point (8 atoms, 75 k-points): 7 s on 4 vCPUs (AMD EPYC).", "Our DFT code, HSE06 single point (8 atoms, 75 k-points): 20 s on 16 vCPUs (AMD EPYC).", "Our DFT code, r²SCAN single point with band energies (8 atoms, 147 k-points, bands at 4 k-points): 10 s on 4 vCPUs (AMD EPYC).", "Our DFT code, r²SCAN DFPT Γ-point phonons, permittivity and Born charges with their ground state (8 atoms, 5×5×5 k-mesh, further k-points of its own for the field's response): 21 s on 16 vCPUs (AMD EPYC).", "pydefect, finite-size charge corrections, 28 runs: 2 to 3 s each on 4 vCPUs, summing to 66 s.", "Its runs, timed or not, include those on the perfect crystal, and the semilocal search for the defect's structures."]}}